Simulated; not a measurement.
{"formula": "AgScS2", "space_group": "P-3m1", "property": "point defect", "of": {"defect": "Sr on Ag's site"}, "method": {"name": "HSE06 supercell at one k-point, with the atoms held where r²SCAN left them after a search in PBEsol, and corrected for its size", "program": "VASP 6.6.1, with our DFT code for the band gap and the permittivities, and pydefect 0.10.1 for the correction"}, "notes": ["Charges from +1 to −1 were calculated, in a supercell of 48 atoms whose images lie 9.8 Å apart. There, at one mean-value k-point, away from Γ, VASP relaxed ten defect structures with PBEsol, and then, with r²SCAN, the best at each charge that the defect held. A relaxation stops, often at its first step in the second functional, once it is predicted to gain under 4 meV more in the first or 8 meV in the second, and that gain is counted. One that runs out of steps may have up to 50 meV left. The size correction (after Kumagai and Oba) uses a static permittivity of 15 to 30 by axis.", "Only the nearest neighbours are listed, so longer bonds may be left out.", "A shallow level's depth isn't the hybrid's own, since the model takes its mass and permittivity from the study in r²SCAN.", "The remaining notes are on the crystal's structure and ground state.", "r²SCAN puts Cu's and Ag's filled d levels too high, so such a compound's gap is typically 0.6 to 1.1 eV too narrow, and can close."], "caution": "Some of these results are doubtful; see the notes after them.", "values": {"host_band_gap_eV": 1.94, "stable_charges": [1, 0], "further_charges_may_be_stable": true, "transition_levels": [{"charges": "+1/0", "above_valence_band_eV": 1.92, "below_conduction_band_eV": 0.01, "kind": "shallow donor"}]}, "structure": {"cell": {"a": 3.718, "c": 6.434}, "sites": [["Ag", "1a", 0, 0, 0], ["Sc", "1b", 0, 0, 0.5], ["S", "2d", "1/3", "2/3", 0.2739]], "relaxed_in": "r²SCAN", "starting_structure": "a calculated one from the Open Quantum Materials Database"}, "ground_state": {"method": "r²SCAN", "program": "our DFT code", "energy_above_hull_meV_per_atom": 0, "magnetic_order": "none"}, "notes_on_the_results": {"notes": ["VASP then ran HSE06 on two of the defect's structures and on the perfect cell, with the atoms held. Those are the states that were stable in r²SCAN or might become so, and the hybrid hasn't tested any other charge. The valence-band top is the perfect cell's highest level, moved by r²SCAN's step from its k-point to the true top, and the gap of 1.9 eV is HSE06's by our DFT code.", "As the Fermi level rises through the gap, the defect's charge goes from +1 to 0. (+1/0) is shallow: no deeper state of its electron was found, and a hydrogen-like model with a calculated band mass of 0.57 free-electron masses binds it by roughly 0.013 eV. No negative state was found to be stable in the gap.", "Counting from the valence-band top, the study from r²SCAN's energies, in the same gap, has (+1/0) shallow, about 0.013 eV from the conduction-band bottom by a hydrogen-like model.", "At a charge of +1, it has 6 S at 2.83 Å and 2 Sc at 3.42 Å, where Ag had 6 S at 2.78 Å and 2 Sc at 3.22 Å.", "At a charge of −1 the extra electrons spread widely from each of the search's usual starting structures that settled in PBEsol, whose conduction band lies too low. So four distorted starting structures were relaxed again at a k-point where that band lies 0.09 eV higher. None gave a settled structure with those electrons localised in the gap. A DX centre isn't ruled out.", "Another form of this crystal is 4 meV per atom lower, so this one may be unstable to a distortion that this supercell can't hold."], "on_the_method": {"known_error": "Twenty donors' levels were 0.13 eV from measured ones on average, but the eight deeper than 0.1 eV were 0.3 off and the worst 1.2."}}, "run_times": {"this_property": ["Our DFT code, r²SCAN single point (4 atoms, 144 k-points): 7 s on 4 vCPUs (Intel Xeon).", "Our DFT code, HSE06 single point with band energies (4 atoms, 243 k-points, bands at 3 k-points): 30 s on 16 vCPUs (Intel Xeon).", "Our DFT code, r²SCAN single point with band energies (4 atoms, 288 k-points, bands at 4 k-points): 8 s on 4 vCPUs (Intel Xeon).", "Our DFT code, r²SCAN DFPT Γ-point phonons, permittivity and Born charges with their ground state (4 atoms, 243 k-points, further k-points of its own for the field's response): 41 s on 4 vCPUs (AMD EPYC).", "Our DFT code, r²SCAN DFPT Γ-point phonons with their ground state (4 atoms, 972 k-points): 13 s on 16 vCPUs (AMD EPYC).", "pydefect, finite-size charge corrections, 10 runs: 2 to 3 s each on 4 vCPUs, summing to 21 s.", "Its runs, timed or not, include those on the perfect crystal, and the semilocal search for the defect's structures."]}}